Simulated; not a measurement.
{"formula": "CdS", "space_group": "Fm-3m", "property": "point defect", "of": {"defect": "interstitial H"}, "method": {"name": "HSE06 supercell at one k-point, with the atoms held where r²SCAN left them after a search in PBEsol, and corrected for its size", "program": "VASP 6.6.1, with our DFT code for the band gap and the permittivities, and pydefect 0.10.1 for the correction", "known_error": "Hydrogen's levels were 0.09 eV from measured ones on average in eight semiconductors."}, "notes": ["Charges from +1 to −1 were calculated, in a supercell of 54 atoms whose images lie 11.6 Å apart. There, at one mean-value k-point, away from Γ, VASP relaxed nine defect structures with PBEsol, and then, with r²SCAN, the best at each charge that the defect held. A relaxation stops, often at its first step in the second functional, once it is predicted to gain under 4 meV more in the first or 8 meV in the second, and that gain is counted. One that runs out of steps may have up to 50 meV left. The size correction (after Kumagai and Oba) uses a static permittivity of 29.", "Only the nearest neighbours are listed, so longer bonds may be left out.", "A shallow level's depth isn't the hybrid's own, since the model takes its mass and permittivity from the study in r²SCAN.", "The remaining notes are on the crystal's structure and ground state.", "A real form can lie above another if it is made at high pressure or temperature. DFT can also misrank two forms, as r²SCAN puts rutile above anatase, and hcp Co above bcc."], "caution": "Some of these results are doubtful; see the notes after them.", "structure": {"cell": {"a": 5.453}, "sites": [["Cd", "4a", 0, 0, 0], ["S", "4b", 0.5, 0.5, 0.5]], "relaxed_in": "r²SCAN", "starting_structure": "a calculated one from the Materials Project"}, "values": {"host_band_gap_eV": 1.24, "stable_charges": [1, 0], "transition_levels": [{"charges": "+1/0", "above_valence_band_eV": 1.24, "below_conduction_band_eV": 0.0, "kind": "shallow donor"}]}, "ground_state": {"method": "r²SCAN", "program": "our DFT code", "energy_above_hull_meV_per_atom": 80, "magnetic_order": "none"}, "notes_on_the_results": {"notes": ["VASP then ran HSE06 on two of the defect's structures and on the perfect cell, with the atoms held. Those are the states that were stable in r²SCAN or might become so, and the hybrid hasn't tested any other charge. The valence-band top is the perfect cell's highest level, moved by r²SCAN's step from its k-point to the true top, and the gap of 1.2 eV is HSE06's by our DFT code.", "As the Fermi level rises through the gap, the defect's charge goes from +1 to 0. (+1/0) is shallow: no deeper state of its electron was found, and a hydrogen-like model with a calculated band mass of 0.23 free-electron masses binds it by under 0.01 eV. No negative state was found to be stable in the gap.", "Counting from the valence-band top, the study from r²SCAN's energies, in the same gap, has (+1/0) shallow, under 0.01 eV from the conduction-band bottom by a hydrogen-like model.", "At a charge of +1, it has 1 S at 1.35 Å.", "In HSE06 some of the charge is in a band at a charge of 0, so that state is left out.", "These further numbers aren't settled. A state at a charge of 0 isn't counted, since some of the charge is in a band. If it is counted, then by HSE06's own states, at +1 and 0, (+1/0) lies 0.84 eV inside the conduction band. The energy of so spread an electron depends on the cell. At its one k-point, the perfect crystal's lowest empty level lies 0.96 eV above the conduction-band bottom, and the electron gains up to 0.12 eV by exchange with itself.", "The remaining notes are on the crystal's structure and ground state.", "The crystal lies 80 meV per atom above another structure of this formula, a measured one (COD 1011054) in space group P6_3mc.", "At its size, the gap in r²SCAN is typically 20 to 40% too narrow, by our tests, and can be under half the real one."]}, "run_times": {"this_property": ["Our DFT code, r²SCAN single point (2 atoms, 6×6×6 k-mesh): 4 s on 4 vCPUs (Intel Xeon Platinum 8259CL).", "Our DFT code, HSE06 single point with band energies (2 atoms, 7×7×7 k-mesh, bands at 3 k-points): 32 s on 16 vCPUs (AMD EPYC).", "Our DFT code, r²SCAN single point with band energies (2 atoms, 432 k-points, bands at 4 k-points): 4 s on 4 vCPUs (AMD EPYC).", "Our DFT code, r²SCAN DFPT Γ-point phonons, permittivity and Born charges with their ground state (2 atoms, 7×7×7 k-mesh, further k-points of its own for the field's response): 11 s on 4 vCPUs (AMD EPYC).", "pydefect, finite-size charge corrections, 10 runs: 2 to 3 s each on 4 vCPUs (AMD EPYC), summing to 22 s.", "Its runs, timed or not, include those on the perfect crystal, and the semilocal search for the defect's structures."]}}